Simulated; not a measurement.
{"material": "amorphous Sn₄₇Zn₃₉In₈Ge₆ oxide", "nominal_atomic_percent": {"Ge": 2.33, "In": 3.11, "O": 61.09, "Sn": 18.29, "Zn": 15.18}, "how_its_cells_were_made": "The learned potential PET-MAD-S 1.6 cooled 6 melts of about 99 atoms (starting temperature 3100 to 3600 K) at 69 to 80 K/ps, with its pressure corrected to DFT's, to 45% of their starting temperature, and then to 300 K in a few ps. VASP, in r²SCAN+rVV10 without spin, then relaxed each glass's atoms and volume at 0 K. Springs kept the hot anions from pairing. So fast a quench leaves more disorder than a real glass has, and the composition may really crystallise or unmix.", "cell": "Number 2 of 6. One cell's values scatter about the glass's.", "atoms_in_the_cell": {"Ge": 3, "In": 2, "O": 60, "Sn": 18, "Zn": 15}, "structure": {"method": "A learned potential's quench, last relaxed in r²SCAN+rVV10 by our DFT code.", "cubic_cell_side_angstrom": 10.682, "positions_angstrom": {"Ge": [[5.08, 4.6, 2.04], [7.18, 4.94, 4.49], [2.51, 8.64, 6.48]], "In": [[5.77, 1.25, 7.99], [2.55, 3.7, 7.42]], "O": [[6.66, 2.99, 9.1], [8.79, 4.5, 3.8], [3.36, 7.09, 6.73], [1.44, 1.57, 6.64], [5.93, 4.0, 3.67], [3.57, 4.0, 2.87], [1.01, 8.88, 7.42], [7.16, 2.27, 6.56], [10.51, 8.28, 10.52], [0.06, 9.98, 4.82], [3.4, 7.56, 9.52], [7.79, 8.7, 2.41], [0.76, 5.91, 9.22], [3.76, 4.53, 5.84], [0.11, 0.39, 9.5], [10.2, 7.71, 2.79], [3.99, 6.62, 3.76], [1.67, 7.75, 5.04], [4.35, 6.03, 1.04], [5.17, 0.86, 2.4], [9.76, 5.36, 0.61], [4.07, 2.24, 7.43], [5.77, 8.48, 9.27], [8.14, 2.62, 1.34], [7.99, 0.9, 3.73], [9.51, 7.09, 5.63], [3.08, 1.66, 4.36], [2.59, 1.56, 1.57], [2.3, 9.94, 10.56], [5.17, 3.4, 0.74], [6.0, 10.64, 6.31], [3.47, 9.63, 7.86], [6.14, 7.35, 6.8], [0.18, 2.5, 1.1], [9.46, 0.31, 6.9], [6.99, 6.63, 4.13], [3.61, 5.02, 8.81], [6.69, 5.52, 1.61], [0.33, 2.44, 3.79], [1.18, 4.88, 6.08], [1.02, 4.98, 3.4], [4.86, 0.66, 9.92], [9.73, 3.15, 6.52], [1.92, 7.09, 1.26], [10.54, 10.55, 1.93], [8.67, 5.46, 8.39], [1.91, 4.36, 0.6], [8.99, 8.2, 8.07], [4.99, 8.62, 1.09], [7.28, 4.89, 6.23], [2.68, 9.41, 2.73], [7.77, 0.01, 0.8], [6.02, 5.85, 9.38], [8.0, 7.69, 10.56], [3.03, 10.01, 5.46], [9.22, 2.68, 9.13], [7.51, 0.37, 8.84], [8.09, 9.23, 5.34], [5.47, 9.43, 3.87], [1.21, 2.99, 8.85]], "Sn": [[2.45, 5.98, 10.29], [10.62, 1.71, 7.94], [1.06, 0.7, 0.58], [8.09, 3.69, 7.67], [3.88, 10.67, 3.72], [7.82, 0.6, 5.71], [2.6, 5.95, 5.04], [4.1, 9.5, 9.83], [10.48, 4.1, 4.89], [4.79, 6.85, 8.14], [8.59, 7.75, 3.95], [6.79, 10.41, 2.54], [6.18, 7.06, 0.32], [9.95, 8.99, 6.42], [1.76, 3.3, 2.29], [7.84, 1.67, 10.32], [9.63, 6.72, 9.65], [3.57, 7.68, 2.19]], "Zn": [[1.08, 0.94, 4.87], [0.21, 3.92, 10.23], [9.34, 9.09, 1.16], [8.33, 4.49, 1.54], [9.5, 1.58, 2.47], [0.89, 8.96, 3.43], [7.97, 6.71, 6.98], [7.64, 9.18, 9.15], [4.37, 1.67, 0.8], [5.95, 8.79, 5.64], [0.94, 9.21, 9.31], [3.15, 0.67, 6.95], [4.25, 3.19, 4.59], [0.32, 6.19, 1.93], [5.17, 4.11, 9.64]]}}, "density": {"method": "The volume that VASP's r²SCAN+rVV10 gave after the learned potential's quench.", "known_error": "It was 4% from the measured density (root mean square) in 45 oxide glasses and dense films.", "g_per_cm3": 6.16}, "thermal_conductivity": {"method": "Calculated by the harmonic theory of Allen and Feldman, in r²SCAN+rVV10 without spin, by our plane-wave PAW DFT code. That relaxed the cell's atoms again at its volume, to 0.003 eV/Å, and found its force constants by perturbation theory, at 500 eV and Γ. They were interpolated to 4×4×4 wavevectors, with the long-ranged forces of the Born charges. A mode's diffusivity sums its couplings to the others by the heat flux, and we gave that sum's delta function a Gaussian's standard deviation of 1.1 meV, which is four spacings of the lower half of the modes. The modes have Bose–Einstein statistics, and the structure is frozen at every temperature. Anharmonicity, the long free paths of sound waves, any electrons' heat and a film's interfaces are left out.", "known_error": "It usually reads low, and it failed its check on films. For about 55 bulk oxide glasses at room temperature, it gave a median 0.8 of the measured value, and 0.65 to 1.1 for eight in ten. About a quarter of those were measured as diffusivities, which we multiplied by our own heat capacities. For 19 oxide and nitride films the median was 0.8 too, but that range was 0.5 to 1.6, and it predicted the changes between one laboratory's films no better than assuming none. In–Zn and In–Ga–Zn oxides read 0.45 to 0.75, and no oxide of Hf or Zr could be checked. Other temperatures are nearly unchecked, and the cold values can be much lower still, as Si₃N₄'s was at 100 K.", "cautions": ["Some of these results are doubtful; see the notes after them."], "at_300_k_w_per_m_k": 0.782, "along_x_y_and_z_at_300_k_w_per_m_k": [0.744, 0.772, 0.832], "by_temperature_w_per_m_k": {"100 K": 0.446, "150 K": 0.58, "200 K": 0.673, "250 K": 0.737, "300 K": 0.782, "400 K": 0.838, "500 K": 0.869, "600 K": 0.887}, "notes_on_the_results": {"cautions": ["In this cell, the Bragg reflections are near or over our limit for a glass, so there may be some crystalline order."]}}, "dielectric_response": {"method": "Perturbation theory in r²SCAN+rVV10 by our DFT code, on a shifted 2×2×2 mesh, with the ions' part from the harmonic modes at Γ. One soft mode can dominate that part in a cell.", "known_error": "These weren't themselves checked against measurements. In 356 oxide cells both constants were a median 2% above those of a method in VASP, whose static constant erred by about 25% against measured oxides. That one was 1.6 to 1.8 times too high for five of nine films with much La or Zr, and only 0.4 to 0.6 of the four highest measured constants, those of Nb₂O₅, SrTa₂O₆, LaLuO₃ and a bismuth borate.", "electronic_dielectric_constant": 4.16, "static_dielectric_constant": 14.2, "mean_born_charges_e": {"Ge": 3.72, "In": 3.31, "O": -2.03, "Sn": 3.96, "Zn": 2.19}}, "run_times": ["r²SCAN+rVV10 relaxation, perturbation theory with a field and Allen–Feldman sums in our DFT code (98 atoms): 608 s on 16 vCPUs (AMD EPYC)."]}